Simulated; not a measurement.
{"formula": "UCl4F", "space_group": "I4/m", "property": "electric field gradients and quadrupole couplings", "method": {"name": "r²SCAN+rVV10", "program": "dft", "known_error": "In our tests on 74 crystals, none a known magnet or with a U, 83 quadrupole couplings lay typically 10% from the measured ones, but small ones can be far off, and in four salts with nearly degenerate d orbitals Fe's Mössbauer splittings were mostly 1.6 to 3 times too large."}, "notes": ["The gradients are for atoms at rest. Vzz is the tensor's principal value of largest size. A coupling is the size of eQVzz/h, for the isotope's tabulated quadrupole moment Q (Stone, IAEA, INDC(NDS)-0833, 2021).", "Spin–orbit coupling is left out, which can move the gradients at and beside U. In our tests it moved some heavy elements' by next to nothing, and Bi's in Bi₂Se₃ by over half.", "The gradients are those of the magnetic state, whose order, uneven filling of the orbitals or slight distortion can give a site a gradient or an asymmetry that the structure's symmetry forbids. Where it makes a site's atoms differ, the largest is given. An NQR line leaves out the hyperfine field of that order, which would split it.", "The remaining notes are on the crystal's structure and ground state.", "A partly filled 5f shell has several states in r²SCAN, and a calculation can end in one that is up to 0.1 eV per atom above the lowest, with another gap and another ranking of the magnetic orders. In our tests against measurement, r²SCAN bound uranium's fluorides and chlorides too strongly, by 0.06 to 0.24 eV per atom, and most at its highest valences.", "The ground state's moments on uranium are the spins alone, without the orbital moments that spin–orbit coupling brings. The real moments on uranium, and their order, may be quite different, or they may vanish.", "r²SCAN puts the filled 5f levels of uranium too high and the empty ones too low, so the real gap may be much wider than r²SCAN's, as it was by 1.5 to 2 eV in our tests of three dioxides.", "With spin–orbit coupling a gap in r²SCAN+rVV10 is usually too narrow, so it needn't be nearer the real one than the gap without.", "r²SCAN+rVV10 can choose the wrong magnetic order, or give one to a crystal that really has none."], "structure": {"cell": {"a": 8.57, "c": 4.469}, "sites": [["U", "2a", 0, 0, 0], ["Cl", "8h", 0.0776, 0.278, 0], ["F", "2b", 0, 0, 0.5]], "relaxed_in": "r²SCAN+rVV10", "starting_structure": "a calculated one from the Alexandria database"}, "values": {"sites": {"U": {"Vzz_1e21_V_per_m2": null}, "Cl": {"Vzz_1e21_V_per_m2": 5.26, "asymmetry": 0.46, "Vzz_axis": "at right angles to c (towards a neighbouring U)", "isotope": "35Cl", "quadrupole_coupling_size_MHz": 10.4, "highest_NQR_line_MHz": 5.37}, "F": {"Vzz_1e21_V_per_m2": 6.66, "asymmetry": 0.0}}}, "ground_state": {"method": "r²SCAN+rVV10", "program": "dft", "energy_above_hull_meV_per_atom": 3, "magnetic_order": "antiferromagnetic"}, "notes_on_the_results": {"notes": ["In 10²¹ V/m², Vzz comes out as +11.8 (asymmetry 0.00) at U. That isn't given as a value, since the f shell may be partly filled, and this calculation can't be relied on for which of its orbitals are filled.", "By Löwdin's projections, Cl's p orbital along the axis of Vzz holds 1.65 electrons, and the two across it 1.78 each on average. These counts move charge from anions to cations, so they compare only between sites with like neighbours, and to about 0.03 electron. In our tests an imbalance of under 0.2 electron followed the gradient poorly."]}, "run_times": {"this_property": ["r²SCAN+rVV10 single point with electric field gradients (12 atoms, 180 k-points, spin-polarised): 84 s on 16 vCPUs (Intel Xeon).", "r²SCAN+rVV10 single point (12 atoms, 180 k-points, spin-polarised): 1.9 min on 16 vCPUs (Intel Xeon).", "Together these used 52 vCPU-minutes."]}}